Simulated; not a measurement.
{"formula": "Fe2Co3Pt3", "space_group": "Pmmm", "property": "orbital make-up of the electronic states", "method": {"name": "r²SCAN, with Löwdin's projections of the states", "program": "our DFT code", "known_error": "In our tests on 61 crystals, our DFT code and VASP agreed within 0.05 eV on a centre and 1 point on a share nine times in ten, but another choice of orbitals often changes a share by 10 to 60% of itself, and typically moves a centre by 0.1 eV, or by 0.3 for an early metal's d and 0.7 for a metal's p."}, "notes": ["Our DFT code projects the states on free atoms' orbitals, made orthogonal by Löwdin's method, and our own script averages over energy, so counts and shares are approximate.", "A shell's centre is the mean energy of the middle 80% of its filled states, over all its element's atoms, and its marks are the means around their 10% and 90% points. Its count includes its share of the bonds, so a formally empty shell has one too.", "Energies are from the Fermi level, and states are counted down to −12 eV. A shell may have gaps between its marks, so its centre is a mean and needn't be a level. Weight in a distant band can pull a mark far out, and the centre too.", "Densities of states are of both spins, and are converged to about 5%, except beside narrow peaks and in dips. Those at the Fermi level are averaged over about 0.1 eV, so beside a steep edge they take in its tail.", "The rest of the states lies in shells that aren't named, such as most elements' outer s, or in no orbital, as between the atoms. Most metals' empty p shells aren't projected on, so their neighbours' counts and shares take in part of that weight.", "These states are calculated without spin–orbit coupling, which would split Pt 5d.", "The remaining notes are on the crystal's structure and ground state.", "r²SCAN puts the magnetic metals Cr, Fe and Co too low in energy beside many of their compounds, so one that has been made can seem unstable, most of all where that element is among its competing phases.", "r²SCAN can give a metal moments that are too large, or that the real one lacks, and can choose the wrong order."], "structure": {"cell": {"a": 3.644, "b": 3.777, "c": 7.602}, "sites": [["Fe", "2q", 0, 0, 0.2404], ["Co", "1b", 0.5, 0, 0], ["Co", "1e", 0, 0.5, 0], ["Co", "1g", 0, 0.5, 0.5], ["Pt", "1d", 0.5, 0, 0.5], ["Pt", "2t", 0.5, 0.5, 0.241]], "relaxed_in": "r²SCAN", "starting_structure": "a calculated one from the Alexandria database"}, "values": {"filled_shells": {"Fe 3d": {"electrons_per_atom": 6.5, "centre_eV": -3.5, "lower_mark_eV": -5.7, "upper_mark_eV": -1.1}, "Co 3d": {"electrons_per_atom": 7.7, "centre_eV": -2.56, "lower_mark_eV": -4.9, "upper_mark_eV": -0.7}, "Pt 5d": {"electrons_per_atom": 9.1, "centre_eV": -3.83, "lower_mark_eV": -6.0, "upper_mark_eV": -1.3}}, "states_at_the_fermi_level_per_eV_per_atom": 0.47, "mean_states_per_eV_per_atom_in_ranges_from_the_fermi_level": {"−1.5 to 0 eV": 1.1, "−0.3 to 0 eV": 0.65, "0 to 0.3 eV": 0.48, "0 to 1.5 eV": 0.87}, "shares_at_the_fermi_level_percent": {"Co 3d": 46, "Pt 5d": 17, "Fe 3d": 17, "the rest": 20}, "states_at_the_fermi_level_per_eV_per_atom_of_its_element": {"Fe 3d": 0.31, "Co 3d": 0.58, "Pt 5d": 0.21}}, "ground_state": {"method": "r²SCAN", "program": "our DFT code", "energy_above_hull_meV_per_atom": 34, "magnetic_order": "ferromagnetic"}, "notes_on_the_results": {"notes": ["Within 1.5 eV of the Fermi level the density of states, per eV and atom and averaged over about 0.1 eV, is highest (1.59) at −1.40 eV. Within 1.5 eV of the Fermi level it is lowest (0.45) at +0.10 eV."]}, "run_times": {"this_property": ["Our DFT code, r²SCAN single point with density of states (8 atoms, 500 k-points, 2,754-point k-mesh for the density of states, spin-polarised): 72 s on 16 vCPUs (AMD EPYC)."]}}